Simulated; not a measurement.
{"material": "amorphous SiO₂/largely crystalline HfO₂ with an oxide layer of 75% Nb and 25% Th", "family": "dipole layers between amorphous silica and largely crystalline hafnia", "design": {"dopant": "Nb", "codopant": "Th", "share": 25}, "added_cations_1e14_per_cm2": {"Nb": 5.44, "Th": 1.81}, "method": "Learned potentials made this structure. NEP89 quenched the two films, and PET-MAD relaxed them, and then, with every mass set to 25 u, melted the middle of the stack at 5000 K, held it at 3200 K for 4.5 ps, cooled it to 1400 K in 9 ps and then to 100 K, and relaxed it. r²SCAN at 500 eV (PAW, Γ point, dipole correction) then relaxed it for up to 12 steps, towards 0.12 eV/Å. Atoms tagged 0 stayed where the potentials put them, and those tagged 2 moved as one body. The undoped stacks' and crystalline oxides' values were calculated beforehand in the DFT code, with the same PAW files. A threshold shift is the vacuum step of a blank, which is the same stack with a layer of HfO₂, less this stack's.", "check_against_measurements": "This method missed its check: for six elements, differences between mean shifts were 0.32 V off, where 0.25 was allowed and predicting no change gives 0.44. That supports a large change's direction, and not its size. The other quantities are unchecked. No measured shift was compared for Nb. No measured shift was compared for Th.", "limits": "There is no silicon channel, gate metal or fixed charge, and the layer was put at the interface by hand. The potentials have no explicit long-range electrostatics. PET-MAD's energies favour large dipoles more than r²SCAN's do, so it probably exaggerates differences between layers. The slab's free faces can set its gap. The melt's height is fixed by an assumed volume for each oxide, which the added thickness mostly repeats.", "note": "This is one small glass. Its step scatters from glass to glass by 0.6 to 1.2 V, depending on the layer, so only the mean of many is a prediction. A state's shares are as the DFT code divides it among the atoms, and another division would give other shares.", "zero_of_the_shifts": "The blank only adds HfO₂ to HfO₂, which should shift nothing, yet its vacuum step lies 0.26 ± 0.05 V from that of the stack with no layer, for an unknown cause. So the zero of these shifts is unsure by about that much, and those from the blank were mostly more negative than the measured ones. This layer's mean shift is negative from the blank and positive from the stack with no layer, so the calculation doesn't show which way it moves a threshold.", "threshold_shift_of_all_cells_V": {"mean": -0.131, "standard_error": 0.058, "cells": 126, "mean_from_the_stack_with_no_layer": 0.15}, "r2SCAN": {"vacuum_step_hafnia_less_silica_eV": -0.835, "slab_gap_eV": 3.053, "highest_filled_state_shares": {"Si": 0.0, "O": 0.95, "Hf": 0.05, "Th": 0.0, "Nb": 0.0}, "lowest_empty_state_shares": {"Si": 0.01, "O": 0.33, "Hf": 0.02, "Th": 0.0, "Nb": 0.64}, "threshold_shift_V": -1.187, "largest_force_left_eV_per_angstrom": 0.101, "dopants": {"Nb": {"effective_coordination_number": 4.27, "oxygen_bond_angstrom": 1.879, "share_of_its_oxygens_on_Si": 0.48, "share_of_its_oxygens_on_Hf": 0.22}, "Th": {"effective_coordination_number": 5.6, "oxygen_bond_angstrom": 2.325, "share_of_its_oxygens_on_Si": 0.42, "share_of_its_oxygens_on_Hf": 0.58}}, "Si_O_Si_bridges": 39, "oxygens_on_one_Si": 18, "O_O_bonds": 0}, "structure_from_the_learned_potentials": {"cell_angstrom": [10.5, 10.5, 30.0], "elements": "Si O Si O Si O Si Si O O O Si O Si O O O Si O O O O Si O Si O O O O Si O O O O O O Si Si Si Si Si O O O O O Si O O O O O O O O O Si O O O Si Si O O O Si O Si O O Si Si O O Hf Hf O O Hf O Hf O O O O Hf Hf O Hf O Hf O O Hf O O O O O Hf O Hf O O O O Hf O O O O Hf O O Hf O O Hf Hf O O Hf O Hf Hf O Hf O O O Hf O O O Hf O O O O O O Hf Hf O Th Nb Nb Nb O Th O Nb O O O O O O O Nb Nb O O O O O O O O O O", "tags": "010100001111110111111101100110010010111010000111100000100001010011010010121221122121122112221112211121211111221211112211122212121221221222121222111111111111111111111111111", "positions_angstrom": [[3.743, 9.258, 7.342], [4.335, 2.003, 13.403], [0.996, 9.025, 6.5], [3.868, 2.235, 10.896], [5.669, 6.847, 7.508], [3.729, 0.395, 7.555], [1.188, 6.043, 6.181], [9.689, 3.949, 5.949], [5.32, 8.049, 12.578], [8.486, 5.142, 18.652], [7.693, 3.903, 12.672], [9.566, 1.485, 9.858], [1.744, 6.968, 9.859], [1.986, 5.448, 10.348], [6.398, 7.084, 8.933], [0.027, 8.919, 15.246], [1.064, 3.42, 14.975], [1.963, 3.197, 16.294], [0.566, 4.682, 9.904], [8.762, 0.145, 10.353], [9.334, 1.368, 14.128], [5.781, 10.386, 13.421], [3.985, 4.706, 6.302], [0.081, 9.995, 12.771], [3.16, 1.961, 12.294], [5.349, 4.508, 5.376], [6.988, 3.467, 7.21], [8.611, 2.751, 10.368], [2.429, 0.531, 12.292], [10.188, 5.199, 8.615], [9.614, 4.097, 7.577], [0.43, 1.362, 10.741], [8.946, 6.193, 8.9], [3.477, 3.138, 6.541], [2.052, 5.64, 11.953], [4.702, 2.614, 8.622], [5.876, 1.535, 13.372], [6.2, 7.557, 16.781], [4.495, 3.415, 9.997], [4.295, 1.884, 7.238], [7.295, 3.108, 11.335], [2.595, 9.152, 6.192], [4.532, 5.652, 7.552], [8.241, 4.316, 5.244], [0.747, 9.041, 8.111], [3.358, 4.623, 9.925], [8.188, 5.252, 17.072], [8.101, 8.906, 8.578], [5.708, 7.942, 15.269], [8.18, 1.117, 6.206], [0.695, 7.567, 5.834], [9.844, 1.242, 8.215], [0.072, 10.287, 6.012], [0.232, 5.026, 5.363], [1.391, 9.398, 10.583], [2.716, 5.594, 5.777], [6.854, 4.629, 6.059], [5.634, 1.477, 6.425], [7.288, 1.22, 8.617], [6.007, 3.797, 10.537], [9.772, 1.103, 6.564], [7.557, 10.264, 9.346], [5.046, 8.304, 7.005], [3.22, 8.6, 8.735], [7.873, 7.617, 10.902], [7.929, 7.41, 9.286], [6.85, 6.189, 6.568], [1.728, 8.485, 9.326], [0.929, 5.877, 7.792], [10.278, 2.436, 5.765], [1.012, 0.074, 11.608], [7.044, 1.832, 7.12], [5.02, 6.817, 17.568], [2.978, 3.09, 22.743], [3.117, 0.722, 17.388], [1.729, 6.582, 24.33], [5.832, 4.837, 24.753], [1.374, 10.149, 17.826], [2.862, 10.161, 20.699], [0.582, 4.833, 24.756], [1.729, 3.084, 24.33], [2.936, 8.486, 13.831], [8.227, 3.084, 22.744], [6.827, 0.717, 19.607], [5.722, 1.485, 17.416], [9.641, 8.332, 23.225], [6.979, 3.085, 24.33], [3.125, 7.129, 19.181], [5.434, 2.254, 19.425], [0.584, 8.333, 24.75], [4.391, 8.336, 23.225], [5.506, 10.086, 22.94], [4.205, 1.373, 21.075], [7.451, 0.334, 17.547], [5.089, 3.97, 17.906], [0.584, 1.335, 24.752], [8.226, 6.588, 22.743], [1.365, 8.987, 20.369], [9.419, 4.891, 21.146], [4.053, 5.334, 19.037], [3.025, 4.838, 24.702], [0.361, 4.854, 18.369], [0.255, 6.581, 22.94], [1.981, 4.595, 19.698], [3.969, 10.196, 15.715], [3.786, 9.866, 18.813], [5.034, 8.211, 19.333], [9.252, 8.307, 21.106], [0.257, 3.085, 22.939], [2.975, 10.084, 22.742], [6.822, 8.56, 20.273], [9.642, 4.833, 23.226], [10.232, 3.075, 19.19], [2.103, 3.1, 12.599], [8.207, 9.994, 20.624], [5.611, 6.288, 19.96], [8.276, 1.338, 24.701], [1.728, 10.083, 24.327], [2.58, 2.905, 20.588], [9.287, 1.264, 21.048], [4.235, 8.665, 21.118], [9.642, 1.335, 23.226], [5.833, 1.335, 24.755], [6.977, 6.586, 24.328], [8.704, 3.141, 20.565], [3.026, 8.335, 24.7], [1.523, 8.166, 18.632], [3.026, 1.336, 24.695], [1.311, 1.953, 17.135], [8.273, 4.836, 24.698], [4.391, 4.836, 23.226], [4.342, 3.974, 20.521], [8.277, 8.335, 24.702], [8.226, 10.086, 22.744], [10.494, 1.079, 18.541], [5.505, 3.085, 22.941], [2.976, 6.585, 22.743], [5.834, 8.338, 24.752], [6.904, 3.441, 20.034], [0.253, 10.084, 22.94], [3.423, 2.136, 18.801], [4.394, 1.335, 23.224], [6.98, 10.085, 24.331], [5.505, 6.587, 22.938], [8.784, 3.404, 14.573], [1.581, 7.909, 15.024], [1.314, 4.628, 13.384], [4.627, 9.14, 14.372], [9.657, 4.877, 16.465], [7.935, 6.58, 20.436], [7.246, 4.168, 16.281], [5.33, 3.377, 16.094], [1.479, 1.23, 20.271], [6.686, 1.703, 11.982], [6.371, 8.921, 17.674], [8.932, 1.642, 17.336], [3.44, 2.478, 16.086], [1.264, 6.172, 14.594], [9.104, 10.058, 18.8], [9.248, 10.025, 14.292], [6.762, 8.824, 11.87], [6.302, 9.825, 10.296], [10.097, 4.532, 13.018], [0.136, 6.782, 18.668], [4.64, 4.639, 15.154], [8.059, 9.066, 13.186], [8.035, 10.066, 15.722], [7.595, 6.727, 16.714], [1.968, 4.567, 17.144], [2.286, 7.842, 16.649], [6.512, 2.241, 14.693]]}, "structure_after_r2SCAN": {"cell_angstrom": [10.5, 10.5, 30.0], "elements": "Si O Si O Si O Si Si O O O Si O Si O O O Si O O O O Si O Si O O O O Si O O O O O O Si Si Si Si Si O O O O O Si O O O O O O O O O Si O O O Si Si O O O Si O Si O O Si Si O O Hf Hf O O Hf O Hf O O O O Hf Hf O Hf O Hf O O Hf O O O O O Hf O Hf O O O O Hf O O O O Hf O O Hf O O Hf Hf O O Hf O Hf Hf O Hf O O O Hf O O O Hf O O O O O O Hf Hf O Th Nb Nb Nb O Th O Nb O O O O O O O Nb Nb O O O O O O O O O O", "tags": "010100001111110111111101100110010010111010000111100000100001010011010010121221122121122112221112211121211111221211112211122212121221221222121222111111111111111111111111111", "positions_angstrom": [[3.743, 9.258, 7.342], [4.319, 2.041, 13.413], [0.996, 9.025, 6.5], [3.894, 2.245, 10.899], [5.669, 6.847, 7.508], [3.729, 0.395, 7.555], [1.188, 6.043, 6.181], [9.689, 3.949, 5.949], [5.38, 8.054, 12.664], [8.582, 5.206, 18.721], [7.733, 3.94, 12.654], [9.566, 1.492, 9.86], [1.739, 6.969, 9.858], [1.986, 5.45, 10.359], [6.398, 7.084, 8.933], [0.075, 8.892, 15.239], [1.222, 3.411, 14.984], [2.056, 3.216, 16.345], [0.564, 4.687, 9.905], [8.762, 0.157, 10.36], [9.367, 1.4, 14.182], [5.799, 10.438, 13.469], [3.985, 4.706, 6.302], [0.09, 10.041, 12.782], [3.155, 1.982, 12.285], [5.349, 4.508, 5.376], [6.988, 3.467, 7.21], [8.607, 2.757, 10.36], [2.442, 0.546, 12.266], [10.188, 5.199, 8.615], [9.614, 4.097, 7.577], [0.436, 1.369, 10.725], [8.946, 6.193, 8.9], [3.477, 3.138, 6.541], [2.065, 5.661, 11.959], [4.702, 2.614, 8.622], [5.867, 1.588, 13.4], [6.324, 7.602, 16.877], [4.502, 3.425, 9.998], [4.295, 1.884, 7.238], [7.3, 3.139, 11.338], [2.595, 9.152, 6.192], [4.532, 5.652, 7.552], [8.241, 4.316, 5.244], [0.747, 9.041, 8.111], [3.357, 4.626, 9.922], [8.296, 5.291, 17.138], [8.095, 8.912, 8.597], [5.812, 7.982, 15.368], [8.18, 1.117, 6.206], [0.695, 7.567, 5.834], [9.844, 1.242, 8.215], [0.072, 10.287, 6.012], [0.232, 5.026, 5.363], [1.375, 9.402, 10.583], [2.716, 5.594, 5.777], [6.854, 4.629, 6.059], [5.634, 1.477, 6.425], [7.288, 1.22, 8.617], [6.016, 3.817, 10.522], [9.772, 1.103, 6.564], [7.548, 10.269, 9.369], [5.046, 8.304, 7.005], [3.22, 8.6, 8.735], [7.872, 7.604, 10.92], [7.929, 7.412, 9.304], [6.85, 6.189, 6.568], [1.726, 8.488, 9.335], [0.929, 5.877, 7.792], [10.278, 2.436, 5.765], [1.018, 0.091, 11.607], [7.044, 1.832, 7.12], [5.163, 6.848, 17.676], [3.056, 3.17, 22.863], [3.207, 0.764, 17.496], [1.807, 6.662, 24.449], [5.91, 4.916, 24.873], [1.469, 10.194, 17.933], [2.963, 10.224, 20.818], [0.66, 4.913, 24.876], [1.808, 3.164, 24.449], [3.006, 8.584, 13.944], [8.305, 3.163, 22.864], [6.912, 0.765, 19.711], [5.864, 1.554, 17.512], [9.719, 8.412, 23.345], [7.057, 3.164, 24.45], [3.249, 7.187, 19.266], [5.545, 2.304, 19.516], [0.663, 8.413, 24.87], [4.47, 8.416, 23.345], [5.584, 10.166, 23.06], [4.289, 1.443, 21.187], [7.573, 0.378, 17.638], [5.178, 4.026, 17.999], [0.662, 1.414, 24.872], [8.304, 6.667, 22.863], [1.481, 9.034, 20.472], [9.498, 4.957, 21.252], [4.198, 5.4, 19.147], [3.103, 4.918, 24.822], [0.465, 4.883, 18.442], [0.333, 6.661, 23.06], [2.086, 4.621, 19.756], [4.127, 10.24, 15.836], [3.886, 9.912, 18.912], [5.14, 8.286, 19.447], [9.344, 8.389, 21.221], [0.335, 3.164, 23.059], [3.054, 10.164, 22.862], [6.925, 8.628, 20.384], [9.72, 4.912, 23.346], [10.292, 3.12, 19.267], [2.068, 3.108, 12.545], [8.298, 10.071, 20.75], [5.721, 6.357, 20.087], [8.354, 1.418, 24.821], [1.806, 10.163, 24.447], [2.691, 2.963, 20.694], [9.379, 1.331, 21.172], [4.338, 8.74, 21.225], [9.72, 1.415, 23.346], [5.912, 1.414, 24.875], [7.056, 6.665, 24.448], [8.797, 3.201, 20.682], [3.104, 8.414, 24.82], [1.637, 8.209, 18.742], [3.104, 1.416, 24.815], [1.404, 1.982, 17.195], [8.351, 4.916, 24.818], [4.47, 4.916, 23.346], [4.45, 4.013, 20.606], [8.355, 8.415, 24.822], [8.304, 10.166, 22.864], [10.594, 1.131, 18.633], [5.583, 3.165, 23.061], [3.054, 6.665, 22.863], [5.912, 8.417, 24.872], [7.011, 3.494, 20.129], [0.331, 10.163, 23.06], [3.537, 2.165, 18.891], [4.472, 1.414, 23.344], [7.058, 10.165, 24.45], [5.583, 6.666, 23.058], [8.794, 3.438, 14.599], [1.664, 7.916, 15.096], [1.367, 4.648, 13.416], [4.721, 9.182, 14.48], [9.749, 4.906, 16.509], [8.043, 6.657, 20.547], [7.336, 4.201, 16.364], [5.412, 3.428, 16.189], [1.581, 1.303, 20.356], [6.678, 1.754, 12.009], [6.508, 8.959, 17.771], [9.05, 1.668, 17.388], [3.55, 2.513, 16.177], [1.499, 6.152, 14.652], [9.196, 10.133, 18.917], [9.296, 10.049, 14.337], [6.79, 8.825, 11.914], [6.308, 9.834, 10.337], [10.123, 4.644, 13.149], [0.27, 6.812, 18.738], [4.753, 4.695, 15.238], [8.082, 9.121, 13.221], [8.119, 10.101, 15.793], [7.715, 6.769, 16.757], [2.03, 4.586, 17.186], [2.358, 7.914, 16.725], [6.518, 2.298, 14.712]]}, "run_times": ["melt and quench of 2 cells with the learned potential PET-MAD, 64 runs (171 atoms): 2,318 to 5,538 s each on 4 vCPUs (AMD EPYC, Intel Xeon).", "r²SCAN relaxation, 128 runs (171 atoms): 137 to 704 s each on 16 vCPUs (AMD EPYC, Intel Xeon).", "HSE06 single point, 4 runs (171 atoms): 494 to 1,164 s each on 16 vCPUs (AMD EPYC, Intel Xeon)."]}